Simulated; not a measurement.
{"formula": "La2Ni4CuSn3", "space_group": "P-4m2", "property": "relaxed structure and formation energy", "method": {"name": "r²SCAN", "program": "dft", "known_error": "On alloys and other crystals with few anions or none in our tests, it missed measured formation enthalpies by 0.05 eV per atom and volumes by 1.5% on average. Its competing phases and elements may have used any of our builds. Put on one zero, their energies agreed within 0.13 meV per atom in nine of ten, but about one magnetic run in fifty ended in another state."}, "notes": ["A learned potential took the relaxation's first steps, and DFT finished it. No distortion of lower symmetry was looked for, except any that an order of spins or orbitals brings, so the crystal may be unstable against one.", "The values with spin–orbit coupling rest on a further run, with no atom moved. All the others leave it out.", "The hull is built from a list of measured and predicted phases of these elements, in the same method. Most of those were relaxed by a learned potential and then loosely by DFT, which in a few left the potential's cell as it was.", "In our tests the cohesive energies of 22 transition metals missed by 0.4 eV per atom on average, and a compound carries its elements' errors in proportion.", "The states at the Fermi level are averaged over about 0.1 eV.", "A label such as Ni1 counts that element's sites, in the structure's order.", "The formation energy is relative to double hcp La, ferromagnetic fcc Ni, fcc Cu and grey Sn.", "Our list of phases has no other structure of this formula, so none was compared.", "r²SCAN puts grey tin, the reference for Sn, about 0.1 eV per atom too far below white tin, the metal (against the real difference in Mehl et al., arXiv:2010.07168). So a metal's formation energy can be about 0.1 eV too high for each Sn atom, as our fit to measured intermetallics also finds, with a wide scatter. That changes its energy above the hull only where elemental Sn is a competing phase."], "structure": {"cell": {"a": 4.409, "c": 9.988}, "sites": [["La", "2g", 0, 0.5, 0.2522], ["Ni", "1a", 0, 0, 0], ["Ni", "1b", 0.5, 0.5, 0], ["Ni", "2g", 0, 0.5, 0.6207], ["Cu", "1c", 0.5, 0.5, 0.5], ["Sn", "1d", 0, 0, 0.5], ["Sn", "2g", 0, 0.5, 0.8733]], "relaxed_in": "r²SCAN", "before_relaxation": {"source": "a calculated one from the Alexandria database", "space_group": "P-4m2", "cell": {"a": 4.443, "c": 10.019}, "sites": [["La", "2g", 0, 0.5, 0.252], ["Ni", "1a", 0, 0, 0], ["Ni", "1b", 0.5, 0.5, 0], ["Ni", "2g", 0, 0.5, 0.6215], ["Cu", "1c", 0.5, 0.5, 0.5], ["Sn", "1d", 0, 0, 0.5], ["Sn", "2g", 0, 0.5, 0.8732]]}}, "values": {"formation_energy_eV_per_atom": -0.45, "energy_above_hull_meV_per_atom": 48, "cohesive_energy_eV_per_atom": 4.46, "band_gap_eV": 0.0, "states_at_fermi_level_per_eV_per_atom": 0.68, "unenhanced_sommerfeld_coefficient_mJ_per_K2_per_mol_of_atoms": 1.6, "density_g_per_cm3": 7.97, "volume_Å3_per_atom": 19.41, "magnetic_order": "none", "formation_energy_with_spin_orbit_eV_per_atom": -0.451, "band_gap_with_spin_orbit_eV": 0.0, "states_at_fermi_level_with_spin_orbit_per_eV_per_atom": 0.68, "dimensions_of_bonding": 3, "is_polar": false, "nearest_neighbours_Å": {"Ni–Cu": 2.51, "Ni–Sn": 2.51, "La–Cu": 3.31}, "neighbours": {"La": "2 Cu at 3.31 Å, 6 Sn (2 at 3.31 and 4 at 3.36 Å) and 8 Ni (4 at 3.35 and 4 at 3.37 Å) [1 more Sn at 3.78 Å]", "Ni1 and Ni2": "4 Sn at 2.54 Å, 4 Ni at 3.12 Å and 4 La at 3.35 Å", "Ni3": "2 Cu at 2.51 Å, 3 Sn (2 at 2.51 and 1 at 2.52 Å) and 4 La at 3.37 Å", "Cu": "4 Ni at 2.51 Å, 4 Sn at 3.12 Å and 4 La at 3.31 Å", "Sn1": "4 Ni at 2.51 Å, 4 Cu at 3.12 Å and 4 La at 3.31 Å", "Sn2": "5 Ni (1 at 2.52 and 4 at 2.54 Å) and 4 La at 3.36 Å [1 more La at 3.78 Å]"}, "lowest_mixture_of_other_formulas": [{"formula": "LaNi2Sn2", "space_group": "P2_1/m", "share_of_atoms": 0.658, "formation_energy_eV_per_atom": -0.578, "structure_is_from": "OQMD"}, {"formula": "LaNi5", "space_group": "P6/mmm", "share_of_atoms": 0.158, "formation_energy_eV_per_atom": -0.235}, {"formula": "LaCuSn", "space_group": "P6_3/mmc", "share_of_atoms": 0.111, "formation_energy_eV_per_atom": -0.668, "structure_is_from": "the Materials Project"}, {"formula": "LaNiCu12", "space_group": "Fm-3c", "share_of_atoms": 0.074, "formation_energy_eV_per_atom": -0.094, "structure_is_by_analogy": true}], "energy_above_that_mixture_meV_per_atom": 48}, "notes_on_the_results": {"notes": ["No lower state came from starting with parallel or opposed spins."]}, "run_times": {"relaxation_and_ground_state": ["The learned potential PET-OMat, first guess at the structure, which DFT may not use (10 atoms): 10 s on 4 vCPUs (AMD EPYC).", "r²SCAN single point, 9 runs (10 atoms): from 8 s (192 k-points, light settings) to 50 s (192 k-points, spin-polarised, light settings) on 4 vCPUs, summing to 3.0 min.", "r²SCAN single point, 3 runs (20 atoms, spin-polarised, light settings): from 17 s (96 k-points) to 74 s (128 k-points) on 16 vCPUs, summing to 2.5 min.", "r²SCAN relaxation (10 atoms, 196 k-points, 7 steps): 21 s on 4 vCPUs (AMD EPYC).", "r²SCAN relaxation (10 atoms, 486 k-points, 4 steps): 24 s on 16 vCPUs (Intel Xeon).", "r²SCAN single point with band energies (10 atoms, 256 k-points, bands at 126 k-points): 10 s on 16 vCPUs (AMD EPYC).", "r²SCAN single point with density of states (10 atoms, 147 k-points, 1,176-point k-mesh for the density of states): 10 s on 16 vCPUs (AMD EPYC).", "r²SCAN+SOC single point with density of states (10 atoms, 147 k-points, 1,176-point k-mesh for the density of states): 27 s on 16 vCPUs (AMD EPYC).", "Together these used 73 vCPU-minutes."]}}